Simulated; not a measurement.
{"film": "amorphous Ga–Zn oxide (Ga:Zn = 1:5)", "defect": "an oxygen vacancy", "method": "Plane-wave PAW DFT in VASP 6.6.1, with the potentials In_d, Ga_d_GW, Zn, O and H, at 450 eV, in a periodic amorphous cell of about 72 metal atoms, made self-consistent at the one k-point (¼, ¼, ¼). Each run begins with a rough one in PBEsol, which in a charged cell gives a BRMIX warning, as it starts from neutral atoms. Every run is a single point at a structure that r²SCAN relaxed in our DFT code, in a cell that a learned potential had quenched. A defect's structure is a minimum from a search about one site. It needn't be the lowest there, nor its charge the stable one. The cell has one defect for about 100 O, and a uniform background cancels any charge. Its O are matched to the perfect film's by the least movement, which also names any vacant site, and a distance from the defect is from the nearest of that site and its H. r²SCAN and LAK are meta-GGAs, and HSE06 is a screened hybrid. A shift is a core electron's binding energy, as XPS sees it, less its element's mean in the perfect cell. An initial-state shift has no hole, and is that of the depth of r²SCAN's 1s level, for the metals too. A shift with the hole comes from the cost in total energy of taking an electron from one atom's O 1s, In 3d, Ga 2p or Zn 2p shell and out of the cell, while the valence electrons relax, without spin, and the atoms and the other core electrons are held. That cost less the 1s level's depth is set against its mean over eight O, or two atoms of that metal, drawn at random from the perfect cell, and the difference is added to the initial-state shift. A defect's cell is aligned with the perfect one on the levels of the half of the atoms that lie furthest from the defect. The atoms described are any hydroxyl's O, the nearest metal to any H on metal and, where electrons are trapped, the nearby metal or pair of metals whose spheres gain most s electrons in r²SCAN. Beside an H, those must also match the metals that hold the electrons in our DFT code. If that leaves no O or no metal, the most changed one is added, which is that within 4 Å whose 1s level the defect moves most, up or down. In, Ga and Zn count as bonded to O within 2.65, 2.35 and 2.5 Å, and to H within 2.45, 2.2 and 2.25, and H to O within 1.3.", "film's_making": "The film is modelled by 7 cubic, periodic and stoichiometric cells of 150 atoms, with no surface and no hydrogen of their own. A learned potential cooled each from a melt, at 30 K/ps from 1,900 to 700 K, at no pressure. Most compositions were cooled more slowly, but those like this one then tend to crystallise. 1 more of this film's cells was dropped for beginning to crystallise. r²SCAN relaxed the cells to zero pressure, though a cube keeps a shear stress of about 1 GPa, and aged them: it put a vacancy (neutral, and +2) or a proton at each O, or a hydride beside each metal atom, relaxed, undid that and relaxed again, and kept any form that was over 0.04 eV lower with no O–O or metal–metal bond. A wider search can still find lower ones. A sputtered or ALD film isn't made so, and its structure may differ.", "known_errors": "An initial-state shift can have the wrong sign beside a defect: in our first 450 or so defects, r²SCAN's hole added 0.4 to 1.0 eV at a hydroxyl, and took 0.3 to 1.0 eV from a metal with trapped electrons, 0.2 ± 0.1 from a hydride's metal and 0.1 ± 0.2 from an O beside a vacancy. Beside a charged defect that was alone, with no free carriers, the shifts would be roughly 0.2 eV higher for each positive charge and lower for each negative one, which can be 100% of them, and that isn't added. The few drawn atoms leave the zero of the shifts with a hole unsure by about 0.04 eV, or 8% of a shift of 0.5 eV. In five defects' cells, a cutoff of 600 eV or four k-points moved r²SCAN's shifts by at most 0.01 eV, or 2% of their mean size. Between gases, such shifts were within about 5% of those of PySCF with all electrons, though each metal had only two or three gases. No larger cell was tried, and no second code has repeated a film.", "lab_check": "Against hydroxyls' measured O 1s shifts in eight crystalline hydroxides and oxyhydroxides, r²SCAN's were 14% (0.16 eV) off on average, mostly too small, which passes our bar of 25%. LAK's and HSE06's were 12% off. In amorphous InGaZnO₄, ZnGa₂O₄ and ZnAl₂O₄, seven separations of O 1s from a metal's line, less the same in that metal's own oxide, were 92% (0.23 eV) off in r²SCAN, which misses that bar, though the sources themselves scatter by 0.1 to 0.3 eV. The shifts of metal–metal bonds in GaSe and InSe had the right sign and were 33% too small, but are too few for a test. No shift at a vacancy or a hydride was checked.", "series": "XPS shifts: oxygen vacancies in amorphous Ga–Zn oxide (Ga:Zn = 1:5)", "cell": {"name": "cell 2, site 108", "atoms_with_no_defect": "Ga12 Zn60 O78", "side_Å": 12.43, "film's_density_g/cm³": 5.27}, "charge": "+2", "metals_about_the_vacant_site_in_the_perfect_film": "Zn4", "atoms_within_4_Å_of_the_defect_or_described_below,_by_their_numbers_in_this_cell,_xyz_in_Å": "the vacant site: 0.00 0.00 0.00; Zn 16: -0.99 -1.86 -0.80; Zn 20: -0.56 -1.38 2.31; O 108: -1.82 -1.85 0.92; Zn 43: -0.66 1.06 -2.50; O 77: -1.43 -0.74 -2.30; O 117: 2.77 0.10 1.63; O 81: 0.30 -3.21 -0.82; Zn 69: 2.67 0.06 -2.14; O 132: 1.19 0.77 -3.14; O 146: 1.05 -2.32 2.38; O 127: -0.89 3.60 0.24; Zn 14: 1.46 -3.34 0.79; O 100: -3.68 0.42 -0.55; Zn 63: -3.62 -0.95 0.73; O 148: -0.32 2.90 -2.49; O 123: 0.73 2.41 2.89; Zn 27: 2.49 1.71 2.46; O 93: 3.56 1.31 -0.94; O 90: 2.81 -1.88 -1.98; Zn 17: -0.79 1.48 3.61; Zn 68: 0.86 3.71 1.18", "atoms": [{"line": "O 1s of atom 117", "is": "the most changed O within 4 Å", "neighbours_(and_how_many_O_each_metal_has)": "Zn at 1.83 Å (3 O), Zn at 1.89 Å (5 O), Zn at 1.94 Å (4 O)", "from_the_defect_Å": 3.22, "in_the_perfect_film": "Zn at 1.90 Å (3 O), Zn at 1.93 Å (3 O), Zn at 1.95 Å (5 O), Zn at 2.04 Å (5 O)", "moved_from_there_Å": 0.17, "initial-state_shift_in_r²SCAN_eV": -0.83, "of_which_the_change_from_the_perfect_film_eV": -1.17, "shift_with_the_hole_eV": {"r²SCAN": -0.85, "LAK": -0.86, "HSE06": -0.92}}, {"line": "Zn 2p of atom 69", "is": "the most changed metal within 4 Å", "neighbours": "O at 1.92, 1.95, 1.95 and 2.18 Å; nearest metal Zn at 2.84 Å", "from_the_defect_Å": 3.42, "in_the_perfect_film": "O at 1.82, 1.92 and 1.93 Å; nearest metal Zn at 2.90 Å", "moved_from_there_Å": 2.51, "initial-state_shift_in_r²SCAN_eV": -0.12, "of_which_the_change_from_the_perfect_film_eV": -1.24, "shift_with_the_hole_eV": {"r²SCAN": -0.13, "LAK": -0.13, "HSE06": -0.19}}], "other_atoms_within_4_Å": {"columns": "the atom (and its neighbours), its distance from the defect in Å, its initial-state shift in r²SCAN, and the change in that from the perfect film, in eV", "rows": ["Zn 16 (3 O, was 4 O) 2.26 1.23 1.21", "Zn 20 (3 O, was 4 O) 2.75 0.85 0.62", "O 108 (Zn4) 2.75 0.92 0.75", "Zn 43 (3 O, was 4 O) 2.80 1.12 0.89", "O 77 (GaZn3) 2.80 1.41 0.87", "O 81 (Zn4) 3.32 0.38 0.28", "O 132 (Zn4) 3.45 -0.11 0.24", "O 146 (Zn4) 3.48 0.03 0.03", "O 127 (Ga2Zn) 3.72 0.20 -0.02", "Zn 14 (4 O) 3.73 -0.14 -0.10", "O 100 (Zn3) 3.74 -0.58 0.36", "Zn 63 (4 O) 3.82 -0.25 0.28", "O 148 (GaZn2) 3.84 -0.06 0.30", "O 123 (Zn4) 3.84 0.18 -0.29", "Zn 27 (3 O) 3.90 0.03 -0.52", "O 93 (GaZn2, was GaZn3) 3.91 -0.53 -0.91", "O 90 (Zn4) 3.92 0.02 0.23", "Zn 17 (4 O) 3.98 0.18 -0.06", "Zn 68 (4 O) 3.99 -0.05 -0.22"]}, "initial-state_shifts_in_r²SCAN_of_the_cell's_77_O": {"mean_change_from_the_perfect_film_of_the_12_within_4_Å_eV": 0.06, "greatest_eV": {"here": 1.41, "at_the_same_sites_in_the_perfect_film": 0.71}, "number_over_+0.8_eV": {"here": 2, "at_the_same_sites_in_the_perfect_film": 0}}, "rough_addition_to_the_shifts_beside_the_defect_if_it_were_alone,_with_no_background_or_free_carriers,_as_a_point_charge_in_the_film's_calculated_static_permittivity_eV": 0.48, "mean_seconds_for_one_hole_on_16_vCPUs,_with_the_last_two_starting_from_r²SCAN's_orbitals": {"the start in PBEsol": 248, "r²SCAN": 272, "LAK": 338, "HSE06": 2520}, "run_times": ["r²SCAN ground state, with core levels and field gradients, in VASP, 2 runs (149 to 150 atoms): 464 to 541 s each on 16 vCPUs (AMD EPYC).", "single points with a core hole in r²SCAN, then LAK, then HSE06, in VASP, 2 runs (149 atoms): 3,005 to 3,755 s each on 16 vCPUs (AMD EPYC).", "LAK ground state, with core levels and field gradients, in VASP (149 atoms): 433 s on 16 vCPUs (Intel Xeon).", "HSE06 ground state, with core levels and field gradients, in VASP (149 atoms): 2,635 s on 16 vCPUs (Intel Xeon)."]}